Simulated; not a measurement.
{"fragment": "Si2H6", "formula": "Si2H6", "covered_by": "I*, 10 in the cell, or 6.5 a nm²", "face": "TaSi₂(10-12)", "about": "Part of a network of reactions for the thermal atomic layer deposition of TaSi2 on itself. The slab was cut from the crystal at rev-vdW-DF2's lattice (a = 4.800, c = 6.586 Å), and is 7.6 Å thick, with its lowest 52% of atoms held and Si outermost. In rev-vdW-DF2 it had the lowest surface energy of 24 endings of 6 low-index faces that aren't polar, each in its smallest cell, at chemical potentials midway between those of the film's equilibria with its two neighbouring solids. In rev-vdW-DF2's tests of this slab with Cl, CO and an adatom, a finer k-mesh than the energies' moved an energy of adsorption by up to 0.009 eV (0.6%), a wider cell (where the site was the same) by 0.01 eV (0.7%), and more held layers by 0.06 eV (3.8%), where the percentages are of those energies' mean size.", "method": "Plane-wave PAW DFT in our DFT code. rev-vdW-DF2 made the structures and vibrations, from starts that learned potentials proposed, and r²SCAN+rVV10, optB88-vdW and RPBE are single points on those structures. optB88-vdW is close kin to rev-vdW-DF2, so their agreement shows little. RPBE has no dispersion, so it binds large fragments too weakly, to the slab and to each other. A star marks what is adsorbed. Energies are electronic, with no zero-point energy unless they say so. PET-MAD ran with D3 dispersion. The slab is Ta27Si60, with its lowest 45 atoms held, in a cell of 1.53 nm² by 27.5 Å, with a dipole correction. Its k-mesh is 2×2 shifted for structures and 3×3 shifted for energies, which are extrapolated from a Gaussian smearing of 0.2 eV. Each energy had a search for lower electronic states. rev-vdW-DF2's also tested for a magnet, and the other methods have spin only where it found one. In a bond or a structure the slab's atoms are marked (s) and the layer's (l), and z is from the slab's highest atom under the layer alone. Atoms count as bonded within 1.22 times the sum of their covalent radii plus 0.1 Å, and hollows of different stacking aren't told apart. Wavenumbers are with the slab held still, so by the reduced mass the stretch of a bond to one of its atoms is too low, by up to about half where that atom is much the lighter. The layer is held still too, so the stretch of a heavy atom's bond to one of its light atoms can be several times too low. The layer's copies are spectators, and whatever the equation names is added to them. Every structure has that same count, which stay whole on the slab but are arranged anew, and its energy is taken against the layer alone, as its own search arranged it, which needn't be the lowest way. What is added can squeeze the spectators into the rest of a small cell, which can cost more than on a wide face at this coverage. Only a metal atom that is added, bare or in a complex, may bond to spectators, and not if one of its ligands is their like. Any other bond to one counts as another species, and so as another step. Whether such a layer would form, or last at a process's temperature, isn't tested here.", "the_layer_alone_in_rev-vdW-DF2": {"copies_by_their_bonds": {"I to 1 Si and 1 Ta": 5, "I to 1 Si": 4, "I to 1 Ta": 1}, "it_rebuilds_the_face": "It moves atoms of the slab by up to about 0.8 Å."}, "known_errors": ["Against 9 binding energies of H, O and small molecules on Ru, Rh and Ir, derived from measurements, the mean absolute error was 0.33 eV (29% of the mean size) in rev-vdW-DF2, 0.49 (43%) in r²SCAN+rVV10, 0.33 (29%) in optB88-vdW and 0.29 (25%) in RPBE. In rev-vdW-DF2, all of them were too strong. RPBE's error is mostly that of NH₃ and two alkanes, which it binds too weakly or not at all. In rev-vdW-DF2, 7 differences between them of over 0.2 eV (0.61 on average) were 25% off, and 100% had the right sign. So rev-vdW-DF2 missed our pass mark (0.2 eV and 25%, with differences under 50% off and 85% right in sign). Trends between faces are barely tested. No measured case had a halogen, a precursor or a large ligand, or was on Mo or a compound.", "That check is of clean faces. Among spectators only two values were checked, water's binding among O on Ru and CO's barrier to burning among O on Rh (with 0.44 of a layer, against the measured 0.5), and the mean absolute error was 0.18 eV (20% of the mean size) in rev-vdW-DF2, 0.33 (37%) in r²SCAN+rVV10, 0.18 (21%) in optB88-vdW and 0.27 (30%) in RPBE. These are too few for a pass.", "A lower arrangement may exist. A fragment that is no step's reactant has seldom had such a start.", "Of 161 random states and tops on covered faces, a search twice as long from another seed found one lower by over 0.1 eV for 29 (18%), by 1.12 eV at most, and only a higher one for 25. It found one for 1 of the 2 that had none.", "In 14 random cases with no spin in the narrower cells, VASP's r²SCAN+rVV10 gave the saddles' heights over their two ends within 0.008 eV of this program's on average (1.0% of their mean size), and 0.04 eV at worst."], "search": "The learned potential PET-MAD relaxed 56 starts, and then 32 changes to the lowest. The starts brought the free molecule down onto the layer or into a hole in it, or took its poses from the clean face, so a lower form may lie behind a barrier. Some were set aside, as two spectators came within bonding distance (5 starts); it broke up (1 start); it bonded to a spectator (1 start). Another learned potential relaxed the lowest again. DFT relaxed 6 of the proposed structures.", "reaction": "Si2H6(g) → Si2H6*", "its_energy_eV": {"covered": {"rev-vdW-DF2": -0.35, "r²SCAN+rVV10": -0.39, "optB88-vdW": -0.41, "RPBE": 0.15, "range": "0.56 eV, 172% of their mean size (0.06 eV without RPBE)", "signs": "differ, but only by RPBE's"}}, "in_rev-vdW-DF2": {"bonded": "it lies clear of the slab", "bonded_on_the_clean_face": "Si to 1 Si and 2 Ta; H to 1 Ta; Si to 1 Si and 1 Ta; H to 1 Si", "bonds_to_the_slab_Å": "none, and the nearest contact is 4.81 Å", "own_bonds_Å": {"Si1–H2": 1.49, "Si1–H3": 1.49, "Si1–H4": 1.5, "Si1–Si5": 2.35, "Si5–H6": 1.5, "Si5–H7": 1.49, "Si5–H8": 1.49}, "bader_charge_e": -0.02, "bader_charges_e": {"Si1": 1.91, "H2": -0.65, "H3": -0.65, "H4": -0.66, "Si5": 1.96, "H6": -0.65, "H7": -0.65, "H8": -0.65}, "work_function_eV": {"the_layer_alone": 4.92, "with_it": 4.88}, "wavenumbers_cm-1": "28 38 46 53 65 117 176 357 361 416 606 610 808 884 905 909 921 923 2134 2144 2146 2154 2156 2167", "to_the_nearest_spectators_Å": ["H4–I(l) 3.44", "H7–I(l) 3.56", "H7–I(l) 3.60"], "structure_Å": "Si1 0.00 0.00 5.11; H2 0.71 -0.47 6.33; H3 0.01 1.49 5.09; H4 0.76 -0.49 3.91; Si5 -2.20 -0.80 5.07; H6 -2.21 -2.30 5.07; H7 -2.93 -0.32 3.86; H8 -2.93 -0.32 6.29; I(l) 1.32 -3.13 1.79; I(l) -2.87 3.00 2.56; I(l) -6.16 -1.02 2.46"}, "notes": ["Si2H6* is bound differently on the clean face (Si to 1 Si and 2 Ta; H to 1 Ta; Si to 1 Si and 1 Ta; H to 1 Si), so the two faces' values are of unlike states."], "doubts": ["Some of these results are doubtful; see the notes after them."], "notes_on_the_results": {"doubts": ["Si2H6*, with the layer, moves an atom of the slab by about 0.89 Å, so it doesn't simply lie on the face as that was cut.", "In rev-vdW-DF2 1 of 6 starts of Si2H6* didn't stay as they were. The lowest of those became SiH3SiH2* + H*, 0.58 eV above the given state, which may be short-lived.", "On PET-MAD 13 of 40 starts of Si2H6* on the clean face broke up, so it may split as it lands. Its state is only the lowest that stayed whole."]}, "run_times": ["a search for a fragment's layers with the learned potential PET-MAD (103 atoms): 1,424 s on 16 vCPUs (AMD EPYC).", "anneals by molecular dynamics, and relaxations with a learned potential, and not DFT (97 atoms): 120 s on one shared H100.", "relaxations with a learned potential, and not DFT, 2 runs (97 to 105 atoms): 1 to 2 s each on one shared H100.", "rev-vdW-DF2 relaxation of a slab in our DFT code, 11 runs (97 to 105 atoms): 125 to 627 s each on 16 vCPUs (AMD EPYC).", "rev-vdW-DF2 single point on a slab in our DFT code, with a search for lower electronic states, 7 runs (97 to 105 atoms): 39 to 596 s each on 16 vCPUs (AMD EPYC).", "a search for a fragment's poses with the learned potential PET-MAD (95 atoms): 487 s on 16 vCPUs (AMD EPYC).", "a search for a fragment's poses among spectators with the learned potential PET-MAD (105 atoms): 1,037 s on 16 vCPUs (AMD EPYC).", "r²SCAN+rVV10 single point on a slab in our DFT code, with a search for lower electronic states, 4 runs (97 to 105 atoms): 289 to 418 s each on 16 vCPUs (AMD EPYC).", "optB88-vdW single point on a slab in our DFT code, with a search for lower electronic states, 4 runs (97 to 105 atoms): 102 to 150 s each on 16 vCPUs (AMD EPYC).", "RPBE single point on a slab in our DFT code, with a search for lower electronic states, 4 runs (97 to 105 atoms): 93 to 115 s each on 16 vCPUs (AMD EPYC).", "rev-vdW-DF2 force constants of an adsorbate by finite differences in our DFT code, 2 runs (105 atoms): 716 to 861 s each on 16 vCPUs (AMD EPYC).", "rev-vdW-DF2 relaxation with a molecule's height held in our DFT code, with the learned potential PET-MAD choosing the steps, 2 runs (105 atoms): 186 to 278 s each on 16 vCPUs (AMD EPYC)."]}